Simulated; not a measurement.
{"formula": "MgPdPt", "space_group": "P6_3/mmc", "property": "relaxed structure and formation energy", "method": {"name": "r²SCAN", "program": "our DFT code", "known_error": "On alloys and other crystals with few anions or none in our tests, it missed measured formation enthalpies by 0.05 eV per atom and volumes by 1.5% on average. Its competing phases and elements may have used any of our builds. Put on one zero, their energies agreed within 0.13 meV per atom in nine of ten, but about one magnetic run in fifty ended in another state."}, "notes": ["A learned potential took the relaxation's first steps, and DFT finished it. No distortion of lower symmetry was looked for, except any that an order of spins or orbitals brings, so the crystal may be unstable against one.", "The values with spin–orbit coupling rest on a further run, with no atom moved. All the others leave it out. In our tests on six compounds, our DFT code and VASP differed by 0.01 eV per atom on average in the coupling's effect on the formation energy.", "The hull is built from a list of measured and predicted phases of these elements, in the same method. Most of those were relaxed by a learned potential and then loosely by DFT, which in a few left the potential's cell as it was.", "In our tests the cohesive energies of 22 transition metals missed by 0.4 eV per atom on average, and a compound carries its elements' errors in proportion.", "The states at the Fermi level are averaged over about 0.1 eV.", "The formation energy is relative to hcp Mg, fcc Pd (ferromagnetic in r²SCAN, unlike the real metal; the moments lower that metal by about 10 meV per Pd atom) and fcc Pt.", "Our list of phases has no other structure of this formula, so none was compared."], "structure": {"cell": {"a": 4.436, "c": 5.405}, "sites": [["Mg", "2c", "1/3", "2/3", 0.25], ["Pd", "2d", "1/3", "2/3", 0.75], ["Pt", "2a", 0, 0, 0]], "relaxed_in": "r²SCAN", "before_relaxation": {"source": "a calculated one from the Alexandria database", "space_group": "P6_3/mmc", "cell": {"a": 4.472, "c": 5.457}, "sites": [["Mg", "2c", "1/3", "2/3", 0.25], ["Pd", "2d", "1/3", "2/3", 0.75], ["Pt", "2a", 0, 0, 0]]}}, "values": {"formation_energy_eV_per_atom": -0.597, "energy_above_hull_meV_per_atom": 57, "cohesive_energy_eV_per_atom": 4.43, "band_gap_eV": 0.0, "states_at_fermi_level_per_eV_per_atom": 0.56, "unenhanced_sommerfeld_coefficient_mJ_per_K2_per_mol_of_atoms": 1.32, "density_g_per_cm3": 11.75, "volume_Å3_per_atom": 15.35, "magnetic_order": "none", "formation_energy_with_spin_orbit_eV_per_atom": -0.578, "band_gap_with_spin_orbit_eV": 0.0, "states_at_fermi_level_with_spin_orbit_per_eV_per_atom": 0.62, "dimensions_of_bonding": 3, "is_polar": false, "nearest_neighbours_Å": {"Mg–Pd": 2.56, "Pt–Pt": 2.7}, "neighbours": {"Mg": "5 Pd (3 at 2.56 and 2 at 2.70 Å) and 6 Pt at 2.90 Å", "Pd": "5 Mg (3 at 2.56 and 2 at 2.70 Å) and 6 Pt at 2.90 Å", "Pt": "2 Pt at 2.70 Å, 6 Mg at 2.90 Å and 6 Pd at 2.90 Å"}, "shortest_distances_of_other_pairs_Å": {"Mg–Mg": 3.72, "Pd–Pd": 3.72}, "lowest_mixture_of_other_formulas": [{"formula": "MgPd2", "space_group": "Pnma", "share_of_atoms": 0.5, "formation_energy_eV_per_atom": -0.587, "structure_is_from": "the Materials Project"}, {"formula": "MgPt3", "space_group": "Pm-3m", "share_of_atoms": 0.333, "formation_energy_eV_per_atom": -0.625, "structure_is_from": "the Materials Project"}, {"formula": "MgPt", "space_group": "P4/mmm", "share_of_atoms": 0.167, "formation_energy_eV_per_atom": -0.912, "structure_is_by_analogy": true}], "energy_above_that_mixture_meV_per_atom": 57}, "notes_on_the_results": {"notes": ["No lower state came from starting with parallel or opposed spins."]}, "run_times": {"relaxation_and_ground_state": ["The learned potential PET-MAD, first guess at the structure, which DFT may not use (6 atoms): 10 s on 4 vCPUs (Intel Xeon).", "Our DFT code, r²SCAN single point, 11 runs: from 6 s (6 atoms, 448 k-points, light settings) to 44 s (12 atoms, 224 k-points, spin-polarised, light settings) on 4 vCPUs (Intel Xeon), summing to 3.2 min.", "Our DFT code, r²SCAN single point (12 atoms, 256 k-points, spin-polarised, light settings): 20 s on 16 vCPUs (Intel Xeon).", "Our DFT code, r²SCAN relaxation, 2 runs (6 atoms): 12 s (567 k-points, 5 steps) and 25 s (1,089 k-points, 4 steps) on 4 vCPUs (Intel Xeon).", "Our DFT code, r²SCAN single point with band energies (6 atoms, 648 k-points, bands at 201 k-points): 16 s on 4 vCPUs (Intel Xeon).", "Our DFT code, r²SCAN single point with density of states (6 atoms, 294 k-points, 2,352-point k-mesh for the density of states): 10 s on 4 vCPUs (Intel Xeon).", "Our DFT code, r²SCAN+SOC single point with density of states (6 atoms, 294 k-points, 2,352-point k-mesh for the density of states): 11 s on 16 vCPUs (Intel Xeon).", "Together these used 26 vCPU-minutes."]}}